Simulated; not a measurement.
{"formula": "Rb2KFeOF5", "space_group": "I4mm", "property": "band gap", "method": {"name": "HSE06, without phonons or spin–orbit coupling", "program": "dft", "known_error": "In our tests on 44 magnetic insulators of 3d metals, HSE06 missed the measured gap, mostly an edge of absorption, by 0.7 eV on average, and was usually too wide."}, "notes": ["The least direct gap is taken within one spin.", "Excitations within a partly filled d shell can absorb light far below this gap.", "Coordinates of k are in the reciprocal axes of the conventional cell.", "The remaining notes are on the crystal's structure and ground state.", "r²SCAN+U can choose the wrong magnetic order, or give one to a crystal that really has none."], "caution": "The crystal's structure or ground state is in some doubt; see the notes after the results.", "structure": {"cell": {"a": 6.271, "c": 8.625}, "sites": [["Rb", "4b", 0, 0.5, 0], ["K", "2a", 0, 0, 0.248], ["Fe", "2a", 0, 0, 0.7587], ["O", "2a", 0, 0, 0.9514], ["F", "2a", 0, 0, 0.5381], ["F", "8c", 0.2183, 0.2183, 0.7441]], "relaxed_in": "r²SCAN+U (U = 2.5 eV on Fe)", "starting_structure": "a calculated one from the Alexandria database"}, "values": {"band_gap_eV": 3.61, "gap_type": "indirect", "valence_top_at": "zone-boundary point k = (0.5, 0, 0.5)", "conduction_bottom_at": "zone-boundary point k = (0, 0, 1)", "least_direct_gap_eV": 3.74, "least_direct_gap_at": "zone-boundary point k = (0, 0, 1)", "sizes_of_the_largest_moments_within_atomic_spheres_μB": {"Fe": 3.13}}, "ground_state": {"method": "r²SCAN+U", "program": "dft", "energy_above_hull_meV_per_atom": 80, "band_gap_eV": 2.0, "magnetic_order": "ferromagnetic", "kind_of_order_is_decided_in_this_method": false}, "notes_on_the_results": {"notes": ["Both edges belong to the majority spin.", "The remaining notes are on the crystal's structure and ground state.", "The magnetic order is undecided, since the lowest states are too close to rank with confidence.", "The gap depends on the order: in r²SCAN+U and on the same k-points, another state, with opposed spins and no net moment, has a gap that is 0.11 eV wider."]}, "run_times": {"this_property": ["HSE06 single point with band energies (10 atoms, 75 k-points, bands at 5 k-points, spin-polarised): 52 s on 16 vCPUs (Intel Xeon)."]}}